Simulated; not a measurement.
{"formula": "Na2ZnSiO4", "space_group": "Pc", "property": "elastic stiffness", "method": {"name": "r²SCAN, from the stresses under strains of about 1% with the atoms relaxed, at 0 K", "program": "dft", "known_error": "In our tests of r²SCAN on semiconductors and insulators without moments, the bulk modulus was typically 6% from the measured one (167 crystals), and the shear modulus 4%, mostly too high (57)."}, "notes": ["The constants are the independent ones, in Voigt's notation, with x along a and y in the plane of a and b.", "The first three moduli are a polycrystal's, as Hill's means of Reuss's and Voigt's bounds, and they give the sound speeds and the Debye temperature. The hydrostatic bulk modulus is a single crystal's, in the limit of zero pressure. The minimum conductivity is Cahill's estimate of what vibrations alone would carry in the same solid fully disordered, at high temperature, and isn't the crystal's.", "An elastically stable crystal can still have unstable vibrations.", "The remaining notes are on the crystal's structure and ground state.", "The gap in r²SCAN is typically 20 to 30% too narrow, by our tests."], "values": {"bulk_modulus_GPa": 84.8, "shear_modulus_GPa": 34.6, "young_modulus_GPa": 91.3, "poisson_ratio": 0.32, "elastically_stable": true, "elastic_constants_GPa": {"C11": 132, "C12": 39.4, "C13": 70.2, "C22": 125, "C23": 84.3, "C33": 132, "C44": 48.9, "C55": 49.4, "C66": 23.8, "C15": 1.2, "C25": 2.3, "C35": -2.3, "C46": 0.7}, "density_g_per_cm3": 3.39, "hydrostatic_bulk_modulus_GPa": 83.2, "bulk_modulus_bounds_GPa": [83.2, 86.4], "shear_modulus_bounds_GPa": [31.7, 37.5], "universal_anisotropy_index": 0.95, "bulk_over_shear_modulus": 2.45, "young_moduli_along_x_y_z_GPa": [94.0, 71.0, 59.4], "linear_compressibilities_along_x_y_z_per_TPa": [5.28, 5.48, 1.26], "longitudinal_sound_speed_km_per_s": 6.21, "transverse_sound_speed_km_per_s": 3.19, "mean_sound_speed_km_per_s": 3.58, "debye_temperature_K": 459, "minimum_lattice_thermal_conductivity_W_per_m_K": 1.3}, "measured": ["Measured: density 3.4 g/cm³ (single crystal)."], "structure": {"cell": {"a": 5.234, "b": 5.447, "c": 8.751, "beta": 126.93}, "sites": [["Na", "2a", 0, 0.1836, 0], ["Na", "2a", 0.2597, 0.3223, 0.7552], ["Zn", "2a", 0.496, 0.188, 0.5058], ["Si", "2a", 0.7392, 0.3128, 0.2532], ["O", "2a", 0.0711, 0.2092, 0.4471], ["O", "2a", 0.4563, 0.2896, 0.28], ["O", "2a", 0.6291, 0.1584, 0.0613], ["O", "2a", 0.7904, 0.3976, 0.7258]], "relaxed_in": "r²SCAN", "starting_structure": "a measured one from the Crystallography Open Database"}, "ground_state": {"method": "r²SCAN", "program": "dft", "energy_above_hull_meV_per_atom": 0, "magnetic_order": "none"}, "run_times": {"this_property": ["r²SCAN relaxation in a fixed cell for the elastic constants, 9 runs (16 atoms, 96 k-points): from 21 s (1 step) to 1.9 min (5 steps) on 4 vCPUs, summing to 8.1 min."]}}